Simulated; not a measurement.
{"step": "Ti(NH2)Br* → TiBr* + NH2*", "face": "TiN(100)", "about": "Part of a network of reactions for the thermal atomic layer deposition of TiN on itself. The slab was cut from the crystal at rev-vdW-DF2's lattice (a = 4.230 Å), and is 6.4 Å thick, with its lowest 50% of atoms held and N and Ti outermost. In rev-vdW-DF2 it had the lowest surface energy of 6 endings with the film's own formula, of 6 low-index faces that aren't polar, each in its smallest cell. In rev-vdW-DF2's tests of this slab with Cl, CO and an adatom, a finer k-mesh than the energies' moved an energy of adsorption by up to 0.03 eV (1.4%), a wider cell (where the site was the same) by 0.010 eV (0.5%), and more held layers by 0.12 eV (6.2%), where the percentages are of those energies' mean size. Its low work function can bring the program's warning of density in the vacuum, but 7.5 Å more vacuum moved the energies of NH₃, NH₂ and Br by under 0.001 eV (0.1% of their binding). Vibrations are taken on a rigid slab, so by the reduced mass the stretch of a bond to one of its N, other than H's, can be a quarter or more too low.", "method": "Plane-wave PAW DFT in our DFT code. rev-vdW-DF2 made the structures and vibrations, from starts that learned potentials proposed, and r²SCAN+rVV10, optB88-vdW and RPBE are single points on those structures. optB88-vdW is close kin to rev-vdW-DF2, so their agreement shows little, and RPBE has no dispersion, so it binds large fragments too weakly. A star marks what is adsorbed. Each fragment is alone in its cell on a clean face, where a film that grows is crowded and rough. Energies are electronic, with no zero-point energy unless they say so. The slab is Ti48N48, with its lowest 48 atoms held, in a cell of 1.07 nm² by 22.5 Å, with a dipole correction. Its k-mesh is 2×2 shifted for structures and 3×3 for energies, which are extrapolated from a Gaussian smearing of 0.2 eV. Each energy had a search for lower electronic states. rev-vdW-DF2's also tested for a magnet, and the other methods have spin only where it found one. Wavenumbers are with the slab held still, so by the reduced mass the stretch of a bond to one of its atoms is too low, by up to about half where that atom is much the lighter. Reactants and products are each at their lowest found, and apart, from runs that aren't among those timed here. Atoms count as bonded within 1.22 times the sum of their covalent radii plus 0.1 Å, and hollows of different stacking aren't told apart.", "search": "The learned potential PET-MAD began 18 scans and 40 guesses with the bonds half made, and refined the lowest, which it also tried at 24 other places. Another learned potential climbed from 32 copies of the lowest tops. DFT tried 4 of the lowest paths, and a lower one may exist. Moves between sites and conformers are taken to be faster than the step. One calculator jumped between all these structures, which is the likely cause of any warning on its trajectory's energy.", "known_errors": ["Against 15 barriers of small molecules on Ru, Rh, Ir and NiAl, derived from measurements (three are those of functionals that match molecular beams, one of them RPBE), the mean absolute error was 0.41 eV (46% of the mean size) in rev-vdW-DF2, 0.50 (55%) in r²SCAN+rVV10, 0.35 (39%) in optB88-vdW and 0.16 (18%) in RPBE. On average rev-vdW-DF2 put the 7 from the gas 0.56 eV (77%) too low, the 5 splittings on the surface 0.29 eV (31%) too low and the 3 recombinations 0.28 eV (22%) too high. In rev-vdW-DF2, 29 differences between them of over 0.2 eV (0.87 on average) were 58% off, and 86% had the right sign. So rev-vdW-DF2 missed our pass mark (0.2 eV and 25%, with differences under 50% off and 85% right in sign). RPBE met it. Trends between faces are barely tested. No measured case had a halogen, a precursor or a large ligand, or was on Mo or a silicide.", "In all 26 whole reactions that were checked against tabulated enthalpies (of metal halides, carbonyls and RuO₄), all four methods put the way from the gaseous precursor to the film too far uphill, by a mean 1.6 to 1.9 eV a molecule (47% to 57% of the mean size). Their spread doesn't show this error, and how it's shared among the steps is unknown.", "A random 162 steps were searched again on PET-MAD alone, about three times as hard and from another seed. In rev-vdW-DF2 its top was over 0.1 eV lower (about 14% of a typical barrier) in 24, and that much higher in 11. Only 10 of the lower ones were converged saddles that lead to the products, and those were at most 0.5 eV lower.", "As a test of the program alone, VASP made r²SCAN+rVV10 single points on the same structures for 1099 steps of smaller fragments without spin. Its barriers differed from our DFT code's by a mean 0.004 eV (0.6% of their mean size), and by at most 0.03."], "outcome": "The top is a saddle that was converged on DFT's forces, with a negative curvature along its mode. DFT relaxations from its two sides gave the structures before and after it. Those could stop at 0.05 eV/Å, so either may be a shelf and no true minimum.", "top_above_the_reactants_eV": {"rev-vdW-DF2": 1.95, "r²SCAN+rVV10": 2.04, "optB88-vdW": 1.92, "RPBE": 1.65, "range": "0.39 eV, 21% of their mean size (0.12 eV without RPBE)"}, "reaction_energy_eV": {"rev-vdW-DF2": 1.94, "r²SCAN+rVV10": 1.84, "optB88-vdW": 1.88, "RPBE": 1.73, "range": "0.21 eV, 11% of their mean size (0.10 eV without RPBE)", "signs": "agree"}, "rates": {"about": "By transition-state theory, at kT/h over the highest in free energy of the top and the two sides, with no tunnelling, diffusion or count of equivalent paths. Where two fragments meet, a constant is per site, and is to be multiplied by both coverages. The adsorbate's atoms vibrate harmonically on a rigid slab, with imaginary modes and those under 50 cm⁻¹ raised to that, which understates the entropy of what is loosely bound.", "°C": [200, 300, 400], "forward": {"rev-vdW-DF2_zero_point_change_to_the_top_eV": -0.03, "rev-vdW-DF2_prefactor_over_the_top_at_300_°C_per_s": "8.2e+12", "log10_rate_constant_per_s": {"rev-vdW-DF2": [-7.5, -3.9, -1.4], "r²SCAN+rVV10": [-8.5, -4.7, -2.0], "optB88-vdW": [-7.2, -3.7, -1.2], "RPBE": [-4.4, -1.3, 0.8], "range": [4.1, 3.4, 2.8], "range_without_RPBE": [1.3, 1.0, 0.8]}}, "backward": {"rev-vdW-DF2_zero_point_change_to_the_top_eV": 0.0, "rev-vdW-DF2_prefactor_over_the_top_at_300_°C_per_s": "1.3e+12", "log10_rate_constant_per_s": {"rev-vdW-DF2": [12.0, 12.0, 12.0], "r²SCAN+rVV10": [9.9, 10.3, 10.6], "optB88-vdW": [11.7, 11.8, 11.8], "RPBE": [12.9, 12.8, 12.7], "range": [3.0, 2.5, 2.1], "range_without_RPBE": [2.1, 1.7, 1.4]}}}, "in_rev-vdW-DF2": {"apart": {"Ti(NH2)Br*": "Ti to 1 N and 4 Ti; Br to 1 Ti; N to 1 Ti", "TiBr*": "Ti to 1 N and 4 Ti; Br to 1 Ti", "NH2*": "N to 1 Ti"}, "along_the_path": {"before": {"eV_against_the_top_on_the_structures_mesh": -1.98, "parting_Ti1–N3_Å": 2.01, "bonded": "Ti to 1 N and 4 Ti; Br to 1 Ti; N to 1 Ti"}, "top": {"eV_against_the_top_on_the_structures_mesh": 0.0, "parting_Ti1–N3_Å": 3.49, "bonded": "Ti to 2 N and 2 Ti; N to 1 Ti"}, "after": {"eV_against_the_top_on_the_structures_mesh": -0.01, "parting_Ti1–N3_Å": 3.56, "bonded": "Ti to 2 N and 2 Ti; N to 1 Ti"}}, "at_the_top": {"bonds_to_the_slab_Å": {"Ti1–N(s)": [2.04, 2.04], "Ti1–Ti(s)": [2.48, 2.49], "N3–Ti(s)": [1.94]}, "own_bonds_Å": {"Ti1–Br2": 2.43, "N3–H4": 1.02, "N3–H5": 1.02}, "bader_charge_e": 0.02, "bader_charges_e": {"Ti1": 1.2, "Br2": -0.67, "N3": -1.19, "H4": 0.34, "H5": 0.35}, "work_function_eV": {"clean": 3.17, "with_it": 4.34}, "d_band_centre_of_the_bonded_atoms_when_clean_eV": 0.79, "largest_move_of_a_slab_atom_Å": 0.39, "wavenumbers_cm-1": "145i 19 27 138 141 179 197 232 381 444 519 529 1496 3373 3463", "structure_Å": "Ti1 0.00 0.00 1.62; Br2 -0.05 0.22 4.03; N3 -3.03 -1.63 2.18; H4 -3.69 -2.21 2.71; H5 -2.53 -1.03 2.84; Ti(s) -1.42 0.97 -0.16; Ti(s) 1.46 -0.95 -0.16; N(s) 0.80 1.18 0.15; N(s) -0.76 -1.17 0.12; Ti(s) -2.93 -1.65 0.24"}}, "notes": ["In RPBE the top lies below the reactants or the products, so the barrier is only the rise to the higher of those."], "run_times": ["a search for a fragment's poses with the learned potential PET-MAD (101 atoms): 303 s on 16 vCPUs (AMD EPYC).", "a search for a step's saddles with the learned potential PET-MAD (101 atoms): 1,164 s on 16 vCPUs (Intel Xeon).", "rev-vdW-DF2 search for a saddle and its ends in our DFT code, with the learned potential PET-MAD choosing the steps, 2 runs (101 atoms): 1,137 to 1,803 s each on 16 vCPUs (Intel Xeon).", "rev-vdW-DF2 relaxation of a slab in our DFT code (96 atoms): 72 s on 16 vCPUs (Intel Xeon).", "rev-vdW-DF2 single point on a slab in our DFT code, with a search for lower electronic states, 3 runs (96 to 101 atoms): 50 to 1,277 s each on 16 vCPUs (AMD EPYC, Intel Xeon).", "r²SCAN+rVV10 single point on a slab in our DFT code, with a search for lower electronic states, 2 runs (96 to 101 atoms): 131 to 148 s each on 16 vCPUs (AMD EPYC).", "optB88-vdW single point on a slab in our DFT code, with a search for lower electronic states, 2 runs (96 to 101 atoms): 76 to 105 s each on 16 vCPUs (Intel Xeon).", "RPBE single point on a slab in our DFT code, with a search for lower electronic states, 2 runs (96 to 101 atoms): 34 to 47 s each on 16 vCPUs (AMD EPYC, Intel Xeon).", "searches for saddles and their ends with a learned potential, and not DFT (101 atoms): 25 s on one shared H100.", "rev-vdW-DF2 force constants of an adsorbate by finite differences in our DFT code (101 atoms): 423 s on 16 vCPUs (AMD EPYC)."]}